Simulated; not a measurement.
{"formula": "Ca2[B3O4(OH)4]Cl", "space_group": "P2_1/c", "property": "band gap", "method": {"name": "HSE06, without phonons or spin–orbit coupling, but for the values that name the coupling", "program": "dft"}, "notes": ["Coordinates of k are in the reciprocal axes of the conventional cell."], "structure": {"cell": {"a": 7.947, "b": 7.238, "c": 12.554, "beta": 93.71}, "sites": [["Ca", "4e", 0.0175, 0.1423, 0.2013], ["Ca", "4e", 0.408, 0.6586, 0.7381], ["H", "4e", 0.1562, 0.2088, 0.9065], ["H", "4e", 0.2693, 0.5433, 0.5311], ["H", "4e", 0.3261, 0.224, 0.116], ["H", "4e", 0.4507, 0.0703, 0.4184], ["B", "4e", 0.1005, 0.7272, 0.5859], ["B", "4e", 0.1701, 0.5872, 0.9285], ["B", "4e", 0.2964, 0.4989, 0.1098], ["O", "4e", 0.0559, 0.1704, 0.8652], ["O", "4e", 0.0719, 0.7207, 0.9749], ["O", "4e", 0.1617, 0.5744, 0.8213], ["O", "4e", 0.1775, 0.6255, 0.1527], ["O", "4e", 0.2109, 0.5588, 0.5964], ["O", "4e", 0.2762, 0.0226, 0.4935], ["O", "4e", 0.2824, 0.1839, 0.6627], ["O", "4e", 0.4719, 0.572, 0.1393], ["Cl", "4e", 0.3965, 0.5624, 0.3855]], "relaxed_in": "r²SCAN", "starting_structure": "a measured one from the Crystallography Open Database"}, "values": {"band_gap_eV": 7.31, "gap_type": "indirect", "valence_top_at": "zone-boundary point k = (0.5, 0, 0)", "conduction_bottom_at": "Γ", "least_direct_gap_eV": 7.36, "least_direct_gap_at": "Γ", "band_gap_with_spin_orbit_eV": 7.31}, "ground_state": {"method": "r²SCAN", "program": "dft", "energy_above_hull_meV_per_atom": 0, "band_gap_eV": 6.36, "magnetic_order": "none"}, "notes_on_the_results": {"notes": ["Spin–orbit coupling doesn't change the gap in r²SCAN on this structure, and so is taken not to change HSE06's."], "on_the_method": {"known_error": "In our tests on 19 crystals other than halides to which it gave over 6 eV, HSE06 missed the measured gap, mostly an edge of absorption, by 0.65 eV on average, and was usually too narrow."}}, "run_times": {"this_property": ["HSE06 single point with band energies (72 atoms, 8 k-points, bands at 4 k-points): 34 s on 32 vCPUs (AMD EPYC).", "r²SCAN+SOC single point with band energies (72 atoms, 18 k-points, with a search for the band edges over many further k-points): 60 s on 16 vCPUs (AMD EPYC).", "Together these used 34 vCPU-minutes.", "Of these, the runs added for a study of the band edges with spin–orbit coupling (methods run: r²SCAN+SOC) used 16 vCPU-minutes.", "A calculation may also rest on runs that weren't added for it."]}}